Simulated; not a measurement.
{"formula": "MgSi", "space_group": "Cmcm", "property": "plasma frequency and Fermi velocity", "method": {"name": "r²SCAN", "program": "The DFT code and BoltzTraP2 26.3.1", "known_error": "In our tests on 28 metals, its plasma frequencies missed the measured ones by 13% in the median and were mostly too high, most of all in the magnets Fe and FeSn, at 1.7 and 2.6 times the measured."}, "notes": ["BoltzTraP2 interpolated the bands from 4446 irreducible k-points. The sums over the Fermi surface are at 300 K, without spin–orbit coupling. The plasma frequency is Drude's, unscreened. All electrons are taken to have one mean free path λ, which isn't calculated. Correlations that make electrons heavier are left out."], "caution": "The crystal's structure or ground state is in some doubt; see the notes after the results.", "values": {"plasma_frequency_eV": 5.28, "rms_fermi_velocity_1e5_m_per_s": 8.43, "resistivity_times_mean_free_path_1e-16_ohm_m2": 16.2, "lowest_plasma_frequency_eV": 3.72, "highest_plasma_frequency_eV": 6.53, "resistivity_times_mean_free_path_along_best_axis_1e-16_ohm_m2": 12.0, "resistivity_times_mean_free_path_along_worst_axis_1e-16_ohm_m2": 27.2}, "structure": {"cell": {"a": 4.326, "b": 11.751, "c": 5.864}, "sites": [["Mg", "4c", 0, 0.0573, 0.25], ["Mg", "4c", 0, 0.7786, 0.25], ["Si", "8f", 0, 0.4008, 0.0478]], "relaxed_in": "r²SCAN", "starting_structure": "a calculated one from the Alexandria database"}, "ground_state": {"method": "r²SCAN", "program": "dft", "energy_above_hull_meV_per_atom": 157, "magnetic_order": "none"}, "notes_on_the_results": {"notes": ["The plasma frequency is 6.53 eV along a, 5.20 along c and 3.72 along b, with a root mean square of 5.28. On their own k-mesh, these sums have 0.28 states per eV and atom at the Fermi level.", "The resistivity times λ is 12.0 × 10⁻¹⁶ Ω m² along a, 15.3 along c and 27.2 along b, with a harmonic mean of 16.2.", "The remaining notes are on the crystal's structure and ground state.", "Another structure of this formula, one built by analogy with a form of SrSi, in space group Pnma, lies 41 meV per atom below the crystal."]}, "run_times": {"this_property": ["r²SCAN single point with band energies (8 atoms, 320 k-points, bands at 99 k-points): 14 s on 4 vCPUs (AMD EPYC).", "r²SCAN single point with band energies, 9 runs (8 atoms, 320 k-points): from 6 s (bands at 261 k-points) to 20 s (bands at 1,632 k-points) on 16 vCPUs (AMD EPYC), summing to 95 s.", "BoltzTraP2, band interpolation and Boltzmann transport, 4 runs (8 atoms, 5 bands): from 11 s (99 irreducible k-points) to 21 s (1,632 irreducible k-points) on 4 vCPUs (AMD EPYC), summing to 62 s.", "BoltzTraP2, band interpolation and Boltzmann transport (8 atoms, 5 bands, 4,446 irreducible k-points): 60 s on 32 vCPUs (AMD EPYC).", "Together these used 62 vCPU-minutes."]}}